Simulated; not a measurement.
{"formula": "CaLaH5", "space_group": "I4_1md", "property": "orbital make-up of the electronic states", "method": {"name": "r²SCAN, with Löwdin's projections of the states", "program": "our DFT code", "known_error": "In our tests on 61 crystals, our DFT code and VASP agreed within 0.05 eV on a centre and 1 point on a share nine times in ten, but another choice of orbitals often changes a share by 10 to 60% of itself, and typically moves a centre by 0.1 eV, or by 0.3 for an early metal's d and 0.7 for a metal's p."}, "notes": ["Our DFT code projects the states on free atoms' orbitals, made orthogonal by Löwdin's method, and our own script averages over energy, so counts and shares are approximate.", "A shell's centre is the mean energy of the middle 80% of its filled states, over all its element's atoms, and its marks are the means around their 10% and 90% points. Its count includes its share of the bonds, so a formally empty shell has one too.", "Energies are from the valence-band top, and states are counted down to −12 eV, or −17 for La 5d. A shell may have gaps between its marks, so its centre is a mean and needn't be a level. Weight in a distant band can pull a mark far out, and the centre too.", "The shares of the highest filled and the lowest empty state are means over any states that are degenerate with them. Those within 0.3 eV can differ, since a flatter band nearby can outweigh that state.", "The rest of the states lies in shells that aren't named, such as most elements' outer s, or in no orbital, as between the atoms. Most metals' empty p shells aren't projected on, so their neighbours' counts and shares take in part of that weight.", "The empty d shell of Ca is projected on for the shares, and not for the counts.", "The d shells of Ca and La are wide enough to take in part of the neighbours' states, so their weight in the filled states can be too high.", "The f shell of La is empty in the free atom, so its count is mixed in from other states, and its weight in the filled states depends much on the projection.", "The remaining notes are on the crystal's structure and ground state.", "The gap in r²SCAN is typically 20 to 30% too narrow, by our tests."], "values": {"filled_shells": {"La 5d": {"electrons_per_atom": 2.0, "centre_eV": -2.27, "lower_mark_eV": -3.5, "upper_mark_eV": -0.9}, "La 4f": {"electrons_per_atom": 0.2, "centre_eV": -1.2, "lower_mark_eV": -2.4, "upper_mark_eV": -0.4}, "H 1s": {"electrons_per_atom": 1.3, "centre_eV": -2.19, "lower_mark_eV": -3.7, "upper_mark_eV": -0.8}}, "shares_within_0.3_eV_of_the_valence_band_top_percent": {"H 1s": 68, "La 5d": 15, "La 4f": 9, "Ca 3d": 7, "the rest": 1}, "shares_within_0.3_eV_of_the_conduction_band_bottom_percent": {"La 5d": 65, "Ca 3d": 22, "H 1s": 3, "La 4f": 2, "the rest": 7}, "shares_of_the_highest_filled_state_percent": {"H 1s": 80, "La 4f": 18, "La 5d": 1, "the rest": 1}, "shares_of_the_lowest_empty_state_percent": {"La 5d": 67, "Ca 3d": 22, "H 1s": 2, "La 4f": 1, "the rest": 8}}, "structure": {"cell": {"a": 5.532, "c": 10.886}, "sites": [["Ca", "4a", 0, 0, 0], ["La", "4a", 0, 0, 0.4722], ["H", "4a", 0, 0, 0.2475], ["H", "16c", 0.2201, 0.2465, 0.8618]], "relaxed_in": "r²SCAN", "starting_structure": "a calculated one, made by putting other elements into a structure from the Materials Project or the Crystallography Open Database and relaxing it with the learned potential PET-OMat"}, "ground_state": {"method": "r²SCAN", "program": "our DFT code", "energy_above_hull_meV_per_atom": 24, "magnetic_order": "none"}, "run_times": {"this_property": ["Our DFT code, r²SCAN single point with density of states, 2 runs (14 atoms, 5×5×5 k-mesh, 11×11×11 k-mesh for the density of states): 19 to 23 s each on 16 vCPUs (Intel Xeon).", "Of these, the runs added for the analysis of the shells (methods run: r²SCAN) used 5.1 vCPU-minutes.", "Of these, the runs added for the analysis of the band edges (methods run: r²SCAN) used 6.1 vCPU-minutes.", "A calculation may also rest on runs that weren't added for it."]}}